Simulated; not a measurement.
{"formula": "Nd2MgTiO6", "space_group": "P2_1/c", "property": "orbital make-up of the electronic states", "method": {"name": "r²SCAN, with Löwdin's projections of the states", "program": "our DFT code", "known_error": "In our tests on 61 crystals, our DFT code and VASP agreed within 0.05 eV on a centre and 1 point on a share nine times in ten, but another choice of orbitals often changes a share by 10 to 60% of itself, and typically moves a centre by 0.1 eV, or by 0.3 for an early metal's d and 0.7 for a metal's p."}, "notes": ["Our DFT code projects the states on free atoms' orbitals, made orthogonal by Löwdin's method, and our own script averages over energy, so counts and shares are approximate.", "A shell's centre is the mean energy of the middle 80% of its filled states, over all its element's atoms, and its marks are the means around their 10% and 90% points. Its count includes its share of the bonds, so a formally empty shell has one too.", "What a shell has below the lowest energy that is counted, as in the 2s bands of N, O and F, is left out, so its count can be short.", "Energies are from the valence-band top, and states are counted down to −12 eV. A shell may have gaps between its marks, so its centre is a mean and needn't be a level. Weight in a distant band can pull a mark far out, and the centre too.", "The shares of the highest filled and the lowest empty state are means over any states that are degenerate with them. Those within 0.3 eV can differ, since a flatter band nearby can outweigh that state.", "The rest of the states lies in shells that aren't named, such as most elements' outer s, or in no orbital, as between the atoms. Most metals' empty p shells aren't projected on, so their neighbours' counts and shares take in part of that weight.", "The d shell of Nd is wide enough to take in part of the neighbours' states, so its weight in the filled states can be too high.", "The remaining notes are on the crystal's structure and ground state.", "Nd is calculated as trivalent, with its 4f electrons held in the core, so their moment and levels are left out. Its PAW file is pslibrary's, regenerated with an added f projector that was set by agreement with VASP.", "The gap in r²SCAN is usually too narrow, but the 4f levels that are left out, above all Pr's and Tb's, can really lie inside a wide gap, and make the real one narrower still."], "structure": {"cell": {"a": 5.462, "b": 5.613, "c": 9.507, "beta": 125.05}, "sites": [["Nd", "4e", 0.2374, 0.051, 0.7493], ["Mg", "2a", 0, 0, 0], ["Ti", "2d", 0.5, 0, 0.5], ["O", "4e", 0.1683, 0.1997, 0.4545], ["O", "4e", 0.2527, 0.7137, 0.4516], ["O", "4e", 0.345, 0.0254, 0.2567]], "relaxed_in": "r²SCAN", "starting_structure": "a calculated one from the Open Quantum Materials Database"}, "values": {"filled_shells": {"Nd 5d": {"electrons_per_atom": 1.2, "centre_eV": -2.37, "lower_mark_eV": -3.7, "upper_mark_eV": -0.8}, "Ti 3d": {"electrons_per_atom": 1.9, "centre_eV": -2.81, "lower_mark_eV": -3.8, "upper_mark_eV": -1.6}, "O 2p": {"electrons_per_atom": 5.0, "centre_eV": -1.74, "lower_mark_eV": -3.4, "upper_mark_eV": -0.3}}, "shares_within_0.3_eV_of_the_valence_band_top_percent": {"O 2p": 95, "Nd 5d": 2, "Ti 3d": 1, "the rest": 3}, "shares_within_0.3_eV_of_the_conduction_band_bottom_percent": {"Ti 3d": 77, "O 2p": 13, "Nd 5d": 7, "the rest": 3}, "shares_of_the_highest_filled_state_percent": {"O 2p": 96, "Nd 5d": 2, "the rest": 2}, "shares_of_the_lowest_empty_state_percent": {"Ti 3d": 69, "Nd 5d": 17, "O 2p": 11, "the rest": 3}}, "ground_state": {"method": "r²SCAN", "program": "our DFT code", "energy_above_hull_meV_per_atom": 0, "magnetic_order_without_4f_moments": "none"}, "run_times": {"this_property": ["Our DFT code, r²SCAN single point with density of states (20 atoms, 100 k-points, 700-point k-mesh for the density of states): 37 s on 16 vCPUs (AMD EPYC)."]}}